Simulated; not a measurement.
{"formula": "CaPdAsO6", "space_group": "P312", "property": "relaxed structure and formation energy", "method": {"name": "r²SCAN", "program": "dft", "known_error": "On oxides and halides in our tests, it missed measured formation enthalpies by 0.07 eV per atom and volumes by 1% on average. Its competing phases and elements may have used any of our builds. Put on one zero, their energies agreed within 0.13 meV per atom in nine of ten, but about one magnetic run in fifty ended in another state."}, "notes": ["A learned potential took the relaxation's first steps, and DFT finished it. No distortion of lower symmetry was looked for, except any that an order of spins or orbitals brings, so the crystal may be unstable against one.", "The hull is built from a list of measured and predicted phases of these elements, in the same method. Most of those were relaxed by a learned potential and then loosely by DFT, which in a few left the potential's cell as it was.", "In our tests the cohesive energies of 22 transition metals missed by 0.4 eV per atom on average, and a compound carries its elements' errors in proportion.", "The states at the Fermi level are averaged over about 0.1 eV.", "Our list of phases has no other structure of this formula, so none was compared.", "Without a U, r²SCAN can turn an insulating oxide or halide with moments into a metal.", "r²SCAN can give a metal moments that are too large, or that the real one lacks, and can choose the wrong order."], "caution": "Some of these results are doubtful; see the notes after them.", "values": {"formation_energy_eV_per_atom": -1.45, "energy_above_hull_meV_per_atom": 93, "cohesive_energy_eV_per_atom": 4.35, "band_gap_eV": 0.0, "states_at_fermi_level_per_eV_per_atom": 0.5, "unenhanced_sommerfeld_coefficient_mJ_per_K2_per_mol_of_atoms": 1.18, "density_g_per_cm3": 4.83, "volume_Å3_per_atom": 12.13, "magnetic_order": "ferromagnetic", "kind_of_order_is_decided_in_this_method": true, "net_moment_μB_per_formula_unit": 1.0, "dimensions_of_bonding": 3, "is_polar": false, "nearest_neighbours_Å": {"As–O": 1.83, "Pd–O": 1.97, "Ca–O": 2.36}, "neighbours": {"Ca": "6 O at 2.36 Å [CaO₆ octahedron, angles 85 to 98°]", "Pd": "6 O at 1.97 Å [PdO₆ octahedron, angles 78 to 95°]", "As": "6 O at 1.83 Å [AsO₆ octahedron, angles 85 to 94°]", "O": "1 As at 1.83 Å, 1 Pd at 1.97 Å (As–O–Pd 99°) and 1 Ca at 2.36 Å"}, "shortest_distances_of_other_pairs_Å": {"Ca–Pd": 3.83}, "lowest_mixture_of_other_formulas": [{"formula": "Ca2As2O7", "space_group": "P-1", "share_of_atoms": 0.611, "formation_energy_eV_per_atom": -2.277, "structure_is_by_analogy": true}, {"formula": "PdO2", "space_group": "Pnnm", "share_of_atoms": 0.333, "formation_energy_eV_per_atom": -0.449, "structure_is_by_analogy": true}, {"formula": "O2", "space_group": "C2/m", "share_of_atoms": 0.056, "formation_energy_eV_per_atom": -0.028, "structure_is_from": "the Materials Project"}], "energy_above_that_mixture_meV_per_atom": 93}, "structure": {"cell": {"a": 5.007, "c": 5.028}, "sites": [["Ca", "1a", 0, 0, 0], ["Pd", "1d", "1/3", "2/3", 0.5], ["As", "1f", "2/3", "1/3", 0.5], ["O", "6l", 0.3777, 0.0207, 0.7065]], "relaxed_in": "r²SCAN", "before_relaxation": {"source": "a calculated one from the Alexandria database", "space_group": "P312", "cell": {"a": 5.093, "c": 5.07}, "sites": [["Ca", "1a", 0, 0, 0], ["Pd", "1d", "1/3", "2/3", 0.5], ["As", "1f", "2/3", "1/3", 0.5], ["O", "6l", 0.3778, 0.0209, 0.7084]]}}, "notes_on_the_results": {"notes": ["Through its 6 O, Ca shares corners with 6 Pd and 6 As. Through its 6 O, Pd shares edges with 3 As, and corners with 6 Ca. Through its 6 O, As shares edges with 3 Pd, and corners with 6 Ca.", "The formation energy is relative to fcc Ca, fcc Pd (ferromagnetic in r²SCAN, unlike the real metal; the moments lower that metal by about 10 meV per Pd atom), black As (not its usual form) and O₂ molecules.", "The Pd ions lie on a symmetry axis and, by a rough count from the net moment, may have their d level partly filled. Uniform strains that split it led to no clearly lower state, but no run started from a Jahn–Teller distortion that alternates from ion to ion. So r²SCAN could have missed a gap that needs such a distortion, or an order of the orbitals or charges."]}, "run_times": {"relaxation_and_ground_state": ["The learned potential PET-MAD, first guess at the structure, which DFT may not use (9 atoms): 13 s on 4 vCPUs (AMD EPYC).", "r²SCAN single point, 9 runs (9 atoms): from 9 s (7×7×7 k-mesh, light settings) to 20 s (384 k-points, spin-polarised, light settings) on 4 vCPUs (AMD EPYC), summing to 2.0 min.", "r²SCAN single point, 6 runs (spin-polarised): from 12 s (18 atoms, 196 k-points, light settings) to 49 s (36 atoms, 96 k-points, light settings) on 16 vCPUs (AMD EPYC), summing to 2.2 min.", "r²SCAN relaxation, 4 runs (spin-polarised): from 14 s (9 atoms, 8×8×8 k-mesh, 5 steps) to 30 s (9 atoms, 800 k-points, 2 steps) on 16 vCPUs (AMD EPYC), summing to 97 s.", "r²SCAN single point with band energies, 3 runs (9 atoms, 10×10×10 k-mesh, spin-polarised): from 18 s (bands at 42 k-points) to 19 s (bands at 36 k-points) on 16 vCPUs (AMD EPYC), summing to 56 s.", "Together these used 86 vCPU-minutes."]}}